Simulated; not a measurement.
{"formula": "Ni2BiS", "space_group": "Pmma", "property": "plasma frequency and Fermi velocity", "method": {"name": "r²SCAN+rVV10", "program": "The DFT code and BoltzTraP2 26.3.1", "known_error": "In our tests on 28 metals, its plasma frequencies missed the measured ones by 13% in the median and were mostly too high, most of all in the magnets Fe and FeSn, at 1.7 and 2.6 times the measured."}, "notes": ["BoltzTraP2 interpolated the bands from 260 irreducible k-points. The sums over the Fermi surface are at 300 K, without spin–orbit coupling. The plasma frequency is Drude's, unscreened. All electrons are taken to have one mean free path λ, which isn't calculated. Correlations that make electrons heavier are left out."], "values": {"plasma_frequency_eV": 3.31, "rms_fermi_velocity_1e5_m_per_s": 3.69, "resistivity_times_mean_free_path_1e-16_ohm_m2": 18.7, "lowest_plasma_frequency_eV": 2.05, "highest_plasma_frequency_eV": 4.67, "resistivity_times_mean_free_path_along_best_axis_1e-16_ohm_m2": 9.95, "resistivity_times_mean_free_path_along_worst_axis_1e-16_ohm_m2": 41.7}, "structure": {"cell": {"a": 5.399, "b": 3.942, "c": 6.594}, "sites": [["Ni", "2a", 0, 0, 0], ["Ni", "2f", 0.25, 0.5, 0.1301], ["Bi", "2f", 0.25, 0.5, 0.7432], ["S", "2e", 0.25, 0, 0.2691]], "relaxed_in": "r²SCAN+rVV10", "starting_structure": "a calculated one from the Alexandria database"}, "ground_state": {"method": "r²SCAN+rVV10", "program": "dft", "energy_above_hull_meV_per_atom": 48, "magnetic_order": "none"}, "notes_on_the_results": {"notes": ["The plasma frequency is 4.67 eV along b, 2.61 along a and 2.05 along c, with a root mean square of 3.31. On their own k-mesh, these sums have 0.54 states per eV and atom at the Fermi level.", "The resistivity times λ is 9.95 × 10⁻¹⁶ Ω m² along b, 27.6 along a and 41.7 along c, with a harmonic mean of 18.7."]}, "run_times": {"this_property": ["r²SCAN+rVV10 single point with band energies, 3 runs (8 atoms, 320 k-points): from 11 s (bands at 260 k-points) to 14 s (bands at 320 k-points) on 16 vCPUs (AMD EPYC), summing to 37 s.", "BoltzTraP2, band interpolation and Boltzmann transport, 2 runs (8 atoms, 6 bands): 4 s (96 irreducible k-points) and 4 s (260 irreducible k-points) on 4 vCPUs (AMD EPYC).", "Together these used 10 vCPU-minutes."]}}